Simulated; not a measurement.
{"formula": "LiClO4", "space_group": "Pnma", "property": "relaxed structure and ground state", "method": {"name": "r²SCAN", "program": "ABINIT 10.8.3", "in_general": "The crystal is relaxed with density functional theory in ABINIT, a plane-wave PAW code, using r²SCAN, a meta-GGA functional, with spin. DFT starts from a learned potential's guess (PET-MAD or PET-OMat) where that lies near the starting structure, and from the starting structure too where the guess goes far. A few collinear magnetic orders are tried wherever a moment survives, and the relaxation keeps the starting symmetry unless such an order lowers it. All this is at 0 K, for perfectly ordered crystals, without zero-point energy, spin–orbit coupling, a Hubbard U or long-range dispersion forces. ABINIT's PAW files are the JTH set, which was made with PBE.", "caveats": ["With this program's PAW files, the formation energies of some oxides, nitrides and fluorides lay 0.04 to 0.07 eV per atom from another program's in tests."]}, "structure": {"cell": {"a": 8.663, "b": 6.789, "c": 4.835}, "sites": [["Li", "4a", 0, 0, 0], ["Cl", "4c", 0.1824, 0.25, 0.4647], ["O", "4c", 0.1297, 0.25, 0.7498], ["O", "4c", 0.3515, 0.25, 0.4554], ["O", "8d", 0.1281, 0.074, 0.3275]], "relaxed_in": "r²SCAN", "starting_structure": "a measured one from the Crystallography Open Database", "before_relaxation": {"space_group": "Pnma", "cell": {"a": 8.657, "b": 6.913, "c": 4.832}, "sites": [["Li", "4a", 0, 0, 0], ["Cl", "4c", 0.1826, 0.25, 0.4581], ["O", "4c", 0.129, 0.25, 0.7395], ["O", "4c", 0.3499, 0.25, 0.4533], ["O", "8d", 0.1291, 0.0793, 0.3211]]}}, "values": {"volume_Å3_per_atom": 11.85, "density_g_per_cm3": 2.48, "formation_energy_eV_per_atom": -0.578, "band_gap_eV": 6.84, "least_direct_gap_eV": 6.88, "magnetic_order": "none"}, "measured": ["Measured at an unlisted temperature: a = 8.657 Å, b = 6.913 Å and c = 4.832 Å (Wickleder, Zeitschrift für anorganische und allgemeine Chemie 629, 1466, 2003; COD 1536552). The relaxed volume is 1.7% smaller. In the measured cell, the relaxed fractional coordinates put every atom within 0.05 Å of its measured place."], "notes_on_the_results": {"notes": ["Relaxed LiClO₄: space group Pnma, 24 atoms in the primitive cell, 11.85 Å³ per atom, 2.48 g/cm³", "Neighbours: Li has 6 O (2 at 2.00, 2 at 2.14 and 2 at 2.37 Å) [LiO₆ octahedron, uneven bonds, angles 77 to 103°]. Cl has 4 O (3 at 1.45 and 1 at 1.47 Å). O1 has 1 Cl at 1.45 Å and 2 Li at 2.37 Å. O2 has 1 Cl at 1.47 Å and 2 Li at 2.14 Å. O3 has 1 Cl at 1.45 Å and 1 Li at 2.00 Å. The shortest Li–Li distance is 3.39 Å.", "Formation energy: −0.578 eV per atom, from bcc Li (space group Im-3m), Cl₂ molecules and O₂ molecules.", "Magnetism: no moments survive from a start with parallel spins.", "Band gap (r²SCAN): 6.84 eV, indirect, from the zone-boundary point k = (0, 0.5, 0) to Γ. The least direct gap is 6.88 eV, at Γ. Here k is in the reciprocal axes of the conventional cell."]}, "run_times": {"this_calculation": ["The learned potential PET-MAD, first guess at the structure, which DFT may not use (24 atoms): 15 s on 4 vCPUs (AMD EPYC).", "ABINIT, r²SCAN single point, 2 runs (24 atoms): 3.7 min (72 k-points) and 4.8 min (24 k-points, spin-polarised, light settings) on 16 vCPUs (AMD EPYC).", "The learned potential PET-OMat, finite-difference Hessian to precondition DFT's relaxation (24 atoms): 8 s on 4 vCPUs (Intel Xeon).", "ABINIT, r²SCAN relaxation (24 atoms, 24 k-points, 3 steps): 7.5 min on 16 vCPUs (AMD EPYC).", "ABINIT, r²SCAN single point with band energies (24 atoms, 36 k-points, bands at 85 k-points): 5.7 min on 16 vCPUs (AMD EPYC).", "Together these used 5.8 vCPU-hours."]}}